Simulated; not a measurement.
{"formula": "Mg2SiO4", "space_group": "Fd-3m", "property": "point defect", "of": {"defect": "Al on Mg's site"}, "method": {"name": "r²SCAN supercell at one k-point, searched from several starting structures in PBEsol, corrected for its size, and set against HSE06's band edges", "program": "VASP 6.6.1, with our DFT code for the band edges and the permittivity, and pydefect 0.10.1 for the correction", "known_error": "Twenty donors' levels were 0.15 eV from measured ones on average, but the seven deeper than 0.1 eV were 0.4 off and the worst 1.4; formation energies were 0.5 eV off for Schottky and Frenkel pairs, nearly all in halides, and a like calculation of neutral oxygen vacancies was 0.8 eV off."}, "notes": ["Charges from +1 to −1 were calculated, in a supercell of 84 atoms whose images lie 9.9 Å apart. There, at one mean-value k-point, away from Γ, VASP relaxed ten defect structures with PBEsol, and then, with r²SCAN, the best at each charge that the defect held. A relaxation stops, often at its first step in the second functional, once it is predicted to gain under 4 meV more in the first or 8 meV in the second, and that gain is counted. One that runs out of steps may have up to 50 meV left. The size correction (after Kumagai and Oba) uses a static permittivity of 7.5.", "The remaining notes are on the crystal's structure and ground state.", "A real form can lie above another if it is made at high pressure or temperature. DFT can also misrank two forms, as r²SCAN puts rutile above anatase, and hcp Co above bcc.", "The gap in r²SCAN is typically 20 to 30% too narrow, by our tests."], "caution": "Some of these results are doubtful; see the notes after them.", "structure": {"origin_choice": 2, "cell": {"a": 8.061}, "sites": [["Mg", "16c", 0, 0, 0], ["Si", "8b", 0.375, 0.375, 0.375], ["O", "32e", 0.2558, 0.2558, 0.2558]], "relaxed_in": "r²SCAN", "starting_structure": "a calculated one from the Materials Project"}, "values": {"host_band_gap_eV": 6.98, "stable_charges": [1, 0], "further_charges_may_be_stable": true, "transition_levels": [{"charges": "+1/0", "above_valence_band_eV": 6.48, "below_conduction_band_eV": 0.5, "kind": "electron localised at the defect"}], "formation_energy_with_fermi_level_at_valence_band_top_eV": {"+1": -3.66, "0": 2.82}, "formation_energy_with_fermi_level_in_mid_gap_eV": -0.17, "growth_for_these_energies": {"favours_the_defect": "most", "chemical_potentials_from_elements_at_0_K_eV": {"Al": -1.39, "Mg": -1.35}, "in_equilibrium_with": ["the phases into which the crystal would decompose, in its place", "elemental Si", "solid Mg₁₄Si₅O₂₄", "solid MgSiO₃ from the Materials Project", "solid MgAl₂O₄ from the Materials Project"]}, "unpaired_electrons": {"+1": 0, "0": 1}, "capture_of_a_carrier": {"charge_before": 0, "captures": "hole", "zero_phonon_line_eV": 6.48, "relaxation_energy_eV": 2.8, "mean_phonon_energy_meV": 62, "huang_rhys_factor": 44.9, "classical_barrier_to_nonradiative_capture_eV": 1.21, "emission_peak_if_radiative_eV": 3.68, "emission_width_at_300_K_eV": 1.08}}, "ground_state": {"method": "r²SCAN", "program": "our DFT code", "energy_above_hull_meV_per_atom": 55, "magnetic_order": "none"}, "notes_on_the_results": {"notes": ["Aligned by the mean electrostatic potential, HSE06's valence-band top lies 0.89 eV below r²SCAN's, and its conduction-band bottom 0.13 eV above r²SCAN's, whose gap is 5.95 eV with the supercell's settings. Unless it is said below, a deep level stays put while those edges move, so its depth changes by that edge's shift.", "At the level (+1/0) the electron is localised on and around one Si (one with 4 O neighbours). Its energy is taken from the orbital that it fills, in the distorted cell with that orbital empty, since r²SCAN would spread it out, and moves with the conduction-band bottom from r²SCAN to HSE06. It isn't known whether the defect can turn negative, since no starting structure put a second electron into the first one's distortion.", "At a charge of +1, it has 6 O at 1.95 Å, where Mg had 6 O at 2.06 Å. At a charge of 0 the defect has the localised electron. 40% of its orbital is on one Si, with 49% in all on four O nearby. The Si's 4 bonds to O, of 1.66 to 1.72 Å, lengthen by between 0.05 and 0.62 Å.", "Lower forms of this crystal don't count as competing phases. So where a listed phase is only such a form with defects in it, as judged by its atoms' distances to their neighbours, its energy is raised by this crystal's height above that form. These energies put the crystal 27 meV per atom above its competing phases of other formulas, which is within the functional's error, so it is taken as level with them, which narrows the chemical potentials' range or fixes them.", "At a charge of 0 the defect can capture a hole from the valence-band top, which frees 6.48 eV. The atoms then move, by 2.8 amu^½ Å in mass-weighted distance, and give 2.80 eV to phonons, so the emission peaks at 3.68 eV. Of that relaxation, 0.37 eV is the correction for the cell's size, mostly for the ions' polarisation beyond it. The motion and its forces are only those within the cell. By the forces that set off that motion, the phonons' mean energy is 62 meV, and so the Huang–Rhys factor is 45. That makes the band 0.98 eV wide at half its height in the cold, and 1.08 eV at 300 K. The two states' parabolas cross 1.2 eV up, which is the classical barrier to capture without light. Any error in HSE06's gap passes into these energies. Stiff modes rule the phonons' mean energy, so the Huang–Rhys factor is a lower bound. The hole is taken from its band's edge, though by this method it first traps itself in this crystal, by 0.84 eV, which would lower the zero-phonon line by as much. In our tests in GaN, this method's emission peaks were 0.15 to 0.9 eV too low.", "At a charge of −1 the extra electrons spread widely from each of the search's usual starting structures that settled in PBEsol, whose conduction band lies too low. So three distorted starting structures were relaxed again at a k-point where that band lies 0.97 eV higher. The lowest structure that kept those electrons localised was relaxed in r²SCAN at the usual k-point, and kept them there too.", "With the Fermi level at the valence-band top, the formation energy is 11.02 eV at a charge of −1. By these runs that charge is never stable, and in a larger cell the defect may not keep it.", "O₂ is taken as no richer than at 1000 K and 1 bar, and all else is at 0 K. With the Fermi level less than 3.66 eV above the valence-band top its energy is below zero, so it would form until it had pushed the Fermi level back.", "Only the nearest neighbours are listed, so longer bonds may be left out. HSE06 often makes so wide a gap too narrow, by a few tenths of an eV or, in the widest, by over 2 eV, so levels may lie further from one edge or both than is given, and one just inside the true gap may be missed. The edges' error also passes into the formation energies of charged states, and of those with a shallow or localised carrier.", "The remaining notes are on the crystal's structure and ground state.", "The crystal lies 55 meV per atom above another structure of this formula, a measured one (COD 9014297) in space group Pnma."]}, "run_times": {"this_property": ["Our DFT code, r²SCAN single point (14 atoms, 4×4×4 k-mesh): 2 s on 4 vCPUs (AMD EPYC 9R45).", "Our DFT code, HSE06 single point with band energies (14 atoms, 4×4×4 k-mesh, bands at 1 k-point): 18 s on 16 vCPUs (AMD EPYC).", "Our DFT code, r²SCAN single point with band energies (14 atoms, 5×5×5 k-mesh, bands at 4 k-points): 6 s on 4 vCPUs (AMD EPYC).", "Our DFT code, r²SCAN DFPT Γ-point phonons, permittivity and Born charges with their ground state (14 atoms, 4×4×4 k-mesh, further k-points of its own for the field's response): 22 s on 4 vCPUs (AMD EPYC 9R45).", "pydefect, finite-size charge corrections, 17 runs: 2 to 3 s each on 4 vCPUs (AMD EPYC), summing to 40 s.", "Its runs, timed or not, include those on the perfect crystal, and any on an element, but not those behind its hull of competing phases."]}}